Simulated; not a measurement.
{"formula": "C6H8BrN", "space_group": "Pnma", "property": "relaxed structure and formation energy", "method": {"name": "r²SCAN+rVV10", "program": "dft", "known_error": "On molecular and organic crystals with hydrogen in our tests, none with a Hubbard U, it put 14 formation energies 0.1 eV per atom below their measured enthalpies, and made volumes 5% too small, on average. Its competing phases and elements may have used any of our builds. Put on one zero, their energies agreed within 0.13 meV per atom in nine of ten, but about one magnetic run in fifty ended in another state."}, "notes": ["The hull is built from a list of measured and predicted phases of these elements, in the same method. Most of those were relaxed by a learned potential and then loosely by DFT, which in a few left the potential's cell as it was.", "The formation energy leaves out zero-point energy, which matters with so much hydrogen, and in our tests those of compounds rich in N–H bonds lay 0.06 to 0.19 eV per atom below their measured enthalpies.", "The cohesive energy is relative to free atoms, and not to free molecules.", "An organic compound can lie far above the hull and still keep, since its bonds change only over high barriers.", "The groups are judged by their atoms' distances, and leave out bonds to metals.", "A label such as C1 counts that element's sites, in the structure's order.", "The formation energy is relative to graphite, H₂ molecules, N₂ molecules and solid Br₂.", "Our list of phases has no other structure of this formula, so none was compared.", "In a crystal of molecules, the gap in r²SCAN+rVV10 was typically 35 to 45% narrower than by G₀W₀ in our tests."], "values": {"formation_energy_eV_per_atom": -0.144, "energy_above_hull_meV_per_atom": 161, "cohesive_energy_eV_per_atom": 4.6, "band_gap_eV": 3.04, "gap_is_direct": true, "least_direct_gap_eV": 3.04, "density_g_per_cm3": 1.76, "volume_Å3_per_atom": 10.24, "magnetic_order": "none", "covalent_groups_of_non_metals_per_formula_unit": {"C6H8N": 1}, "dimensions_of_bonding": 0, "is_polar": false, "nearest_neighbours_Å": {"H–N": 1.05, "C–H": 1.08, "C–C": 1.38, "H–Br": 2.1}, "neighbours": {"C1 and C4": "1 H at 1.08 Å, 1 N at 1.33 to 1.34 Å and 1 C at 1.38 to 1.39 Å (N–C–C 119 to 121°)", "C2 and C3": "1 H at 1.08 to 1.09 Å and 2 C at 1.38 to 1.39 Å (C–C–C 119 to 121°)", "C5": "3 H at 1.09 Å and 1 C at 1.49 Å", "C6": "3 C (2 at 1.39 and 1 at 1.49 Å)", "H1, H2, H3, H4, H6 and H7": "1 C at 1.08 to 1.09 Å", "H5": "1 N at 1.05 Å, facing 1 Br at 2.10 Å (N–H···Br 171°)", "N": "1 H at 1.05 Å and 2 C at 1.33 and 1.34 Å (C–N–C 123°)", "Br": "1 H at 2.10 Å"}, "lowest_mixture_of_other_formulas": [{"formula": "NH4Br", "space_group": "P-43m", "share_of_atoms": 0.375, "formation_energy_eV_per_atom": -0.6, "structure_is_from": "the Materials Project"}, {"formula": "CH4", "space_group": "I-43m", "share_of_atoms": 0.312, "formation_energy_eV_per_atom": -0.258, "structure_is_from": "the Materials Project"}, {"formula": "C", "share_of_atoms": 0.312}], "energy_above_that_mixture_meV_per_atom": 161}, "measured": ["Measured at 173 K: a = 12.973 Å, b = 6.491 Å and c = 8.327 Å (Faber et al., Acta Crystallographica C, 1999; COD 2009328). The relaxed volume is 6.5% smaller. In the measured cell, the relaxed fractional coordinates put every atom but H within 0.07 Å of its measured place, and every H within 0.21 Å. A measured place of H is often rough, above all where it was found with X-rays, which hardly see H and put it too near the atom that it is bonded to.", "Measured: volume 10.96 Å³/atom (173 K, diffraction)."], "structure": {"cell": {"a": 12.748, "b": 6.211, "c": 8.278}, "sites": [["C", "4c", 0.0213, 0.25, 0.0124], ["C", "4c", 0.0737, 0.25, 0.7356], ["C", "4c", 0.1002, 0.25, 0.8989], ["C", "4c", 0.3933, 0.25, 0.6925], ["C", "4c", 0.4358, 0.25, 0.986], ["C", "4c", 0.469, 0.25, 0.8133], ["H", "4c", 0.0358, 0.25, 0.1414], ["H", "4c", 0.1344, 0.25, 0.6434], ["H", "4c", 0.1808, 0.25, 0.94], ["H", "4c", 0.3101, 0.25, 0.7168], ["H", "4c", 0.3599, 0.25, 0.4514], ["H", "4c", 0.5038, 0.25, 0.066], ["H", "8d", 0.1129, 0.6091, 0.5113], ["N", "4c", 0.4211, 0.25, 0.537], ["Br", "4c", 0.222, 0.25, 0.3115]], "relaxed_in": "r²SCAN+rVV10", "before_relaxation": {"source": "a measured one from the Crystallography Open Database", "space_group": "Pnma", "cell": {"a": 12.973, "b": 6.491, "c": 8.327}, "sites": [["C", "4c", 0.018, 0.25, 0.0149], ["C", "4c", 0.0689, 0.25, 0.7378], ["C", "4c", 0.0953, 0.25, 0.9009], ["C", "4c", 0.3913, 0.25, 0.6897], ["C", "4c", 0.4327, 0.25, 0.9839], ["C", "4c", 0.4652, 0.25, 0.81], ["H", "4c", 0.0346, 0.25, 0.126], ["H", "4c", 0.1217, 0.25, 0.6588], ["H", "4c", 0.1656, 0.25, 0.9327], ["H", "4c", 0.3203, 0.25, 0.7177], ["H", "4c", 0.369, 0.25, 0.467], ["H", "4c", 0.4941, 0.25, 0.0525], ["H", "8d", 0.1085, 0.6267, 0.5061], ["N", "4c", 0.4188, 0.25, 0.5333], ["Br", "4c", 0.2199, 0.25, 0.3137]]}}, "notes_on_the_results": {"notes": ["DFT reaches this structure both by itself and after a learned potential has taken the relaxation's first steps. No distortion of lower symmetry was looked for, except any that an order of spins or orbitals brings, so the crystal may be unstable against one.", "Its volume ends 7% smaller than in the measured structure from which it began. The calculation leaves out thermal and zero-point expansion.", "The strongest bonds, judged by their lengths, form separate C₆H₈N groups and single Br atoms, and the shortest contact between those is H–Br at 2.10 Å. Between atoms other than H it is N–Br at 3.15 Å.", "The relaxed crystal is itself among the listed phases, and the Materials Project or the COD lists a sample in its space group.", "No moments survive from a start with parallel spins.", "The band gap is direct, at a point near k = (0, 0, 0.42). Here k is in the reciprocal axes of the conventional cell."]}, "run_times": {"relaxation_and_ground_state": ["The learned potential PET-MAD, first guess at the structure, which DFT may not use (64 atoms): 21 s on 4 vCPUs (Intel Xeon).", "r²SCAN+rVV10 single point, 2 runs (64 atoms, 18 k-points, spin-polarised): 19 to 25 s each on 16 vCPUs (Intel Xeon).", "r²SCAN+rVV10 relaxation, 4 runs (64 atoms): from 13 s (12 k-points, 5 steps) to 47 s (12 k-points, 8 steps) on 16 vCPUs, summing to 1.9 min.", "r²SCAN+rVV10 single point with band energies, 3 runs (64 atoms, 18 k-points): from 9 s (bands at 7 k-points) to 47 s (bands at 36 k-points) on 16 vCPUs (Intel Xeon), summing to 80 s.", "Together these used 65 vCPU-minutes."]}}